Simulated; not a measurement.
{"material": "amorphous Fe₇₄B₁₃Sc₁₃", "nominal_atomic_percent": {"B": 13.0, "Fe": 74.0, "Sc": 13.0}, "how_its_cells_were_made": "The learned potential PET-OMat-S 1.0 cooled 4 melts of about 100 atoms (starting temperature 2700 to 3000 K) at 74 to 83 K/ps, with its pressure corrected to DFT's, to 45% of their starting temperature, and then to 300 K in a few ps. VASP, in r²SCAN at one k-point, with collinear spin from a ferromagnetic start, then relaxed each glass's atoms and volume at 0 K. So fast a quench leaves more disorder than a real glass has, and the composition may really crystallise or unmix.", "cell": "Number 1 of 4. One cell's values scatter about the glass's.", "atoms_in_the_cell": {"B": 13, "Fe": 74, "Sc": 13}, "structure": {"method": "A learned potential's quench, relaxed in r²SCAN by VASP.", "cubic_cell_side_angstrom": 10.74, "positions_angstrom": {"B": [[2.24, 5.86, 0.6], [9.36, 7.96, 10.59], [8.87, 10.49, 9.11], [4.03, 8.94, 0.83], [6.48, 1.66, 9.52], [3.06, 8.6, 6.6], [6.99, 1.02, 1.78], [3.19, 4.93, 4.86], [5.91, 3.64, 4.01], [4.17, 2.14, 6.84], [6.55, 6.84, 9.29], [9.08, 4.78, 5.49], [8.81, 7.9, 3.32]], "Fe": [[4.51, 5.97, 9.34], [8.14, 1.55, 8.13], [3.95, 3.26, 3.93], [7.66, 8.77, 9.67], [10.37, 3.19, 4.95], [2.77, 4.71, 2.45], [10.73, 3.23, 2.37], [5.99, 2.68, 7.77], [3.19, 2.42, 1.78], [4.31, 8.07, 5.2], [5.89, 9.91, 1.79], [6.49, 7.95, 3.8], [1.57, 9.82, 7.08], [8.6, 5.49, 7.41], [2.63, 6.76, 3.85], [7.37, 2.74, 0.59], [1.21, 4.83, 4.25], [0.8, 1.2, 5.85], [9.74, 7.13, 1.62], [9.05, 1.25, 5.83], [4.27, 8.32, 2.79], [9.33, 4.63, 0.81], [6.4, 5.25, 10.74], [6.08, 6.66, 5.98], [2.79, 2.24, 10.12], [4.12, 10.41, 6.65], [3.68, 3.77, 8.13], [5.49, 1.61, 3.02], [6.48, 10.57, 8.24], [10.27, 4.76, 9.2], [10.31, 0.93, 3.75], [6.41, 9.21, 5.95], [1.18, 3.04, 8.48], [0.17, 7.35, 3.81], [5.16, 1.49, 0.58], [8.57, 7.0, 5.29], [4.33, 6.33, 1.48], [8.01, 8.77, 1.41], [3.19, 7.48, 10.37], [2.09, 5.32, 9.15], [8.37, 10.01, 7.12], [3.61, 6.02, 6.71], [5.86, 7.8, 0.27], [7.94, 3.81, 9.18], [5.4, 3.4, 9.85], [5.0, 4.08, 5.95], [5.07, 10.07, 10.21], [9.59, 5.3, 3.56], [3.51, 1.31, 5.01], [3.63, 10.71, 1.96], [10.5, 0.45, 7.93], [9.85, 3.1, 7.38], [7.72, 3.47, 6.41], [4.96, 10.21, 4.14], [9.94, 9.89, 0.1], [10.17, 9.48, 2.6], [3.65, 4.37, 0.17], [4.49, 1.17, 8.76], [1.51, 7.66, 5.8], [9.06, 0.79, 1.66], [2.38, 3.31, 6.05], [4.9, 5.75, 3.92], [8.45, 6.32, 9.9], [7.61, 7.68, 7.53], [5.36, 3.92, 1.91], [0.44, 6.65, 10.43], [7.18, 5.08, 4.69], [7.49, 0.27, 10.62], [2.43, 1.28, 7.58], [6.21, 5.22, 7.92], [2.15, 7.57, 8.19], [1.15, 3.95, 0.28], [0.7, 5.65, 2.0], [1.69, 2.22, 3.77]], "Sc": [[0.52, 5.47, 6.7], [7.3, 6.06, 2.19], [2.26, 10.12, 9.66], [7.81, 10.34, 3.75], [6.23, 1.36, 5.65], [9.92, 2.08, 10.18], [8.12, 2.83, 3.3], [4.94, 8.27, 8.15], [10.12, 9.38, 5.44], [1.06, 0.8, 1.49], [1.65, 8.24, 1.57], [10.22, 8.21, 8.33], [2.14, 9.79, 4.26]]}}, "density": {"method": "The volume that VASP's r²SCAN gave after the learned potential's quench.", "known_error": "Against 31 measured amorphous metals it was 3% high on average, and its root-mean-square error in a change was 9%.", "g_per_cm3": 6.51}}